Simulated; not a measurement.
{"formula": "PbSe", "space_group": "Fm-3m", "property": "the electronic and static permittivities, Born charges and optical vibrations at Γ", "method": {"name": "the dielectric response, starting from the crystal as relaxed in HSEsol", "program": "our DFT code", "run_in": "HSEsol", "as_run": ["Our DFT code calculated the response to a field and the vibrations at Γ by perturbation theory in HSEsol, for the relaxed crystal."], "by_quantity": ["birefringence: HSEsol, of the electrons alone, at long wavelengths; in size", "refractive index: HSEsol, of the electrons alone, at long wavelengths"], "in_general": "Perturbation theory gives the electronic permittivity and, except in most magnets, the Born charges. Where it can't take the ground state's functional, another stands in. Harmonic vibrations give the ions' part. Against measurements, r²SCAN's electronic permittivity was typically 5% off (HSE06's 2%), at worst 31% high or 66% low, and the top frequency 3%. Across 120 crystals, r²SCAN's static permittivity was typically 4% off below 20, and 21% above. Our DFT code gives the electrons' response and force constants. A repeat uses VASP. Our own scripts take slopes where runs give only forces or Berry phases, impose symmetry and sum rules, find the modes, and apply Gonze and Lee's formulas."}, "notes": ["Our DFT code calculated the response to a field and the vibrations at Γ by perturbation theory in HSEsol, for the relaxed crystal."], "structure": {"cell": {"a": 6.095}, "sites": [["Pb", "4a", 0, 0, 0], ["Se", "4b", 0.5, 0.5, 0.5]], "relaxed_in": "HSEsol", "starting_structure": "a measured one from the Crystallography Open Database"}, "values": {"electronic_permittivity": 18.07, "static_permittivity": 225.6, "refractive_index": 4.251, "birefringence": 0, "lowest_optical_vibration_at_Γ_in_cm⁻¹": 42, "highest_vibration_at_Γ_without_the_longitudinal_shift_in_cm⁻¹": 42, "highest_vibration_at_Γ_with_the_longitudinal_shift_in_cm⁻¹": 148}, "notes_on_the_results": {"notes": ["Electronic permittivity ε∞, with the ions held: 18.07. Well below the gap and above the vibrations, the mean gives a refractive index of 4.251.", "Born charges in e, as means over directions: Pb +4.89, Se −4.89.", "Static permittivity, with the ions free and the cell held: 226. The ions' part comes from the vibration at 42 cm⁻¹, whose kinetic energy is 72% Se and 28% Pb.", "Optical vibrations at Γ, without the longitudinal shift, in cm⁻¹: 42* (×3). Those marked * are infrared-active. With the field that a long polar wave brings, the highest frequency in any direction is 148 cm⁻¹."]}, "run_times": {"this_calculation": ["Our DFT code, HSEsol DFPT Γ-point phonons with their ground state (2 atoms, 9×9×9 k-mesh): 37 s on 32 vCPUs (AMD EPYC).", "Our DFT code, HSEsol single point (2 atoms, 5×5×5 k-mesh): 4 s on 16 vCPUs (Intel Xeon).", "Our DFT code, HSEsol DFPT permittivity and Born charges with their ground state (2 atoms, 5×5×5 k-mesh, 8×8×8 non-uniform k-mesh for the field's response in a reduced basis, 3×3×3 k-mesh for the exact exchange in that response): 45 s on 16 vCPUs (Intel Xeon).", "Together these used 33 vCPU-minutes."]}}